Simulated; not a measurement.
{"formula": "CuPdTeO6", "space_group": "C2/c", "property": "refractive index and optical absorption", "method": {"name": "r²SCAN by independent particles, moved to HSE06's gap, without excitons, local fields, phonons or spin–orbit coupling", "program": "dft", "known_error": "We have no test on magnets, and in our tests on 54 other crystals with direct gaps over 1.2 eV, it missed the refractive index measured below the gap by 3% on average."}, "notes": ["The onsets share the error of HSE06's gap. In our tests on nine magnetic oxides of copper, HSE06's gap was always wider than the measured one, by 1.4 eV on average.", "Coordinates of k are in the reciprocal axes of the conventional cell.", "The remaining notes are on the crystal's structure and ground state.", "r²SCAN binds monovalent Cu in oxides too weakly against divalent Cu and the metal, by about 0.1 eV for each Cu atom in our test against measurement. So it makes Cu₂O unstable against CuO and Cu, though the real one is stable.", "r²SCAN can choose the wrong magnetic order, or give one to a crystal that really has none."], "caution": "Some of these results are doubtful; see the notes after them.", "structure": {"cell": {"a": 5.23, "b": 8.584, "c": 9, "beta": 96.23}, "sites": [["Cu", "4a", 0, 0, 0], ["Pd", "4e", 0, 0.3267, 0.25], ["Te", "4e", 0, 0.6629, 0.25], ["O", "8f", 0.1288, 0.4984, 0.134], ["O", "8f", 0.1544, 0.1794, 0.6318], ["O", "8f", 0.1683, 0.1677, 0.1272]], "relaxed_in": "r²SCAN", "starting_structure": "a calculated one from the Alexandria database"}, "values": {"refractive_index_at_long_wavelengths": 2.42, "electronic_permittivity": 5.85, "refractive_index_at_589_nm": 2.58, "refractive_index_at_589_nm_by_polarisation": {"along c": 2.45, "perpendicular to the bc plane": 2.63, "along b": 2.65}, "birefringence_at_long_wavelengths": 0.19, "birefringence_at_589_nm": 0.199, "abbe_number": 9.3, "onset_of_direct_absorption_at_1_per_μm_eV": 2.76, "onset_above_band_gap_eV": 0.1, "onset_of_direct_absorption_at_10_per_μm_eV": 3.25, "direct_absorption_at_589_nm_per_μm": 0, "efficiency_of_an_ideal_solar_cell_0.5_μm_thick_by_direct_absorption_percent": 7.3}, "ground_state": {"method": "r²SCAN", "program": "dft", "energy_above_hull_meV_per_atom": 12, "magnetic_order": "antiferromagnetic", "kind_of_order_is_decided_in_this_method": false}, "notes_on_the_results": {"notes": ["Every transition is moved up by 1.93 eV, which makes the least direct gap 2.75 eV, as in HSE06. The band gap in HSE06 is 2.66 eV, and without phonons nothing is absorbed between the two.", "The transition across r²SCAN's least direct gap, at the zone-boundary point k = (0.5, 0.5, 0), is forbidden or nearly so: its Kane energy 2|p|²/m is under 0.01 eV. No transition at that point up to 3.0 eV higher has a mean Kane energy of 1 eV.", "The polarisations' onsets lie close together: their spread, from where one reaches 1 per μm to where all do, is 0.08 eV.", "Up to 10 eV, the mean ε₂, smoothed, has peaks of 6.1 at 4.5 eV, 6.9 at 5.8 eV and 7.5 at 7.2 eV.", "Sunlight (AM1.5G) offers 4.4 mA/cm² above the band gap of 2.66 eV, of which a film 500 nm thick on a mirror, with no reflection at its front, absorbs 3.4 by direct transitions. With only the radiative loss of a perfect absorber with that gap, a film's efficiency would be 7.3%. That is as uncertain as the absorption near the edge.", "The shift exceeds the gap that it corrects, so the strength of the absorption near the edge is uncertain. Where that absorption is strong, the index is uncertain too, even at long wavelengths. In a magnet one shift for all transitions is crude, and those within an ion's own shell, which colour many such crystals, are missing. If p, d or f levels of Te form a band edge, spin–orbit coupling mixes them, which can brighten a weak or forbidden transition, though not one that parity forbids.", "The remaining notes are on the crystal's structure and ground state.", "The crystal's relaxation began in space group P-31c with 18 atoms in the primitive cell, and didn't keep that symmetry.", "Against the structure on which the magnetic orders were first compared, the lowest one's relaxation strains the crystal by up to 7.6% and shifts atoms by up to 0.14 Å.", "Without a U, the gap in r²SCAN of a compound with moments on an open d shell can be several times too narrow."]}, "run_times": {"this_property": ["HSE06 single point with band energies (18 atoms, 45 k-points, bands at 6 k-points, spin-polarised): 86 s on 16 vCPUs (AMD EPYC).", "r²SCAN single point with independent-particle optics, 2 runs (18 atoms, 196 k-points, spin-polarised): 82 s (1 k-point for the optics, 33 empty bands) and 16 min (58 empty bands) on 16 vCPUs (AMD EPYC).", "Together these used 5.1 vCPU-hours."]}}